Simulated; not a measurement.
{"formula": "SrBeF4", "space_group": "P2_1/c", "property": "electric field gradients and quadrupole couplings", "method": {"name": "r²SCAN", "program": "dft", "known_error": "In our tests on 74 crystals, 83 quadrupole couplings of various elements lay typically 10% from the measured ones, and within 25% four times in five, though small ones can be far off."}, "notes": ["The gradients are for atoms at rest. Vzz is the tensor's principal value of largest size. A coupling is the size of eQVzz/h, for the isotope's tabulated quadrupole moment Q (Stone, IAEA, INDC(NDS)-0833, 2021). A site's number counts its element's sites in the structure's order.", "The remaining notes are on the crystal's structure and ground state.", "The gap of a halide in r²SCAN is typically 25 to 35% too narrow, by our tests."], "caution": "Some of these results are doubtful; see the notes after them.", "values": {"sites": {"Sr": {"Vzz_1e21_V_per_m2": -4.78, "asymmetry": 0.87, "isotope": "87Sr", "quadrupole_coupling_size_MHz": 35.3, "highest_NQR_line_MHz": 5.5}, "Be": {"Vzz_1e21_V_per_m2": -0.095, "asymmetry": 0.28, "Vzz_axis": "at 33° to its shortest bond (to F)", "isotope": "9Be", "quadrupole_coupling_size_MHz": 0.122, "highest_NQR_line_MHz": 0.062}, "F1": {"Vzz_1e21_V_per_m2": 3.86, "asymmetry": 0.29}, "F2": {"Vzz_1e21_V_per_m2": 4.81, "asymmetry": 0.35}, "F3": {"Vzz_1e21_V_per_m2": 4.48, "asymmetry": 0.34}, "F4": {"Vzz_1e21_V_per_m2": 5.49, "asymmetry": 0.54}}}, "structure": {"cell": {"a": 5.315, "b": 8.209, "c": 8.572, "beta": 127.76}, "sites": [["Sr", "4e", 0.0357, 0.1907, 0.3334], ["Be", "4e", 0.4318, 0.5475, 0.6835], ["F", "4e", 0.2064, 0.0889, 0.6794], ["F", "4e", 0.2395, 0.6811, 0.528], ["F", "4e", 0.3036, 0.5464, 0.8047], ["F", "4e", 0.4105, 0.1221, 0.1009]], "relaxed_in": "r²SCAN", "starting_structure": "a calculated one from the Materials Project"}, "ground_state": {"method": "r²SCAN", "program": "dft", "energy_above_hull_meV_per_atom": 7, "magnetic_order": "none"}, "notes_on_the_results": {"notes": ["Where the asymmetry is near 1, Vzz's sign and axis say little.", "The remaining notes are on the crystal's structure and ground state.", "The crystal lies 7 meV per atom above another structure of this formula, one built by analogy with a form of SrBeH₄, in space group P2_1/c too but with its atoms arranged differently."]}, "run_times": {"this_property": ["r²SCAN single point with electric field gradients (24 atoms, 120 k-points): 7 s on 16 vCPUs (AMD EPYC)."]}}